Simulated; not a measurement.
{"formula": "MoCr4", "space_group": "I4/m", "property": "orbital make-up of the electronic states", "method": {"name": "r²SCAN, with Löwdin's projections of the states", "program": "our DFT code", "known_error": "In our tests on 61 crystals, our DFT code and VASP agreed within 0.05 eV on a centre and 1 point on a share nine times in ten, but another choice of orbitals often changes a share by 10 to 60% of itself, and typically moves a centre by 0.1 eV, or by 0.3 for an early metal's d and 0.7 for a metal's p."}, "notes": ["Our DFT code projects the states on free atoms' orbitals, made orthogonal by Löwdin's method, and our own script averages over energy, so counts and shares are approximate.", "A shell's centre is the mean energy of the middle 80% of its filled states, over all its element's atoms, and its marks are the means around their 10% and 90% points. Its count includes its share of the bonds, so a formally empty shell has one too.", "Energies are from the Fermi level, and states are counted down to −17 eV. A shell may have gaps between its marks, so its centre is a mean and needn't be a level. Weight in a distant band can pull a mark far out, and the centre too.", "Densities of states are of both spins, and are converged to about 5%, except beside narrow peaks and in dips. Those at the Fermi level are averaged over about 0.1 eV, so beside a steep edge they take in its tail.", "The rest of the states lies in shells that aren't named, such as most elements' outer s, or in no orbital, as between the atoms. Most metals' empty p shells aren't projected on, so their neighbours' counts and shares take in part of that weight.", "The remaining notes are on the crystal's structure and ground state.", "r²SCAN puts the magnetic metals Cr, Fe and Co too low in energy beside many of their compounds, so one that has been made can seem unstable, most of all where that element is among its competing phases.", "r²SCAN can give a metal moments that are too large, or that the real one lacks, and can choose the wrong order."], "values": {"filled_shells": {"Mo 4d": {"electrons_per_atom": 5.3, "centre_eV": -2.86, "lower_mark_eV": -4.5, "upper_mark_eV": -1.1}, "Cr 3d": {"electrons_per_atom": 5.0, "centre_eV": -2.47, "lower_mark_eV": -4.0, "upper_mark_eV": -1.2}}, "states_at_the_fermi_level_per_eV_per_atom": 0.22, "mean_states_per_eV_per_atom_in_ranges_from_the_fermi_level": {"−1.5 to 0 eV": 0.67, "−0.3 to 0 eV": 0.2, "0 to 0.3 eV": 0.22, "0 to 1.5 eV": 1.23}, "shares_at_the_fermi_level_percent": {"Cr 3d": 60, "Mo 4d": 17, "the rest": 23}, "states_at_the_fermi_level_per_eV_per_atom_of_its_element": {"Mo 4d": 0.18, "Cr 3d": 0.17}}, "structure": {"cell": {"a": 6.691, "c": 3.008}, "sites": [["Mo", "2a", 0, 0, 0], ["Cr", "8h", 0.2, 0.4033, 0]], "relaxed_in": "r²SCAN", "starting_structure": "a calculated one from the Alexandria database"}, "ground_state": {"method": "r²SCAN", "program": "our DFT code", "energy_above_hull_meV_per_atom": 97, "magnetic_order": "antiferromagnetic"}, "notes_on_the_results": {"notes": ["Within 1.5 eV of the Fermi level the density of states, per eV and atom and averaged over about 0.1 eV, is highest (2.18) at +1.05 eV. Within 1.5 eV of the Fermi level it is lowest (0.20) at −0.20 eV."]}, "run_times": {"this_property": ["Our DFT code, r²SCAN single point with density of states (10 atoms, 432 k-points, 2,200-point k-mesh for the density of states, spin-polarised): 36 s on 16 vCPUs (AMD EPYC)."]}}